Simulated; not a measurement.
{"formula": "Ba4SiAs4", "space_group": "P-43n", "property": "phonon spectrum", "method": {"name": "harmonic phonons by finite displacements in r²SCAN+rVV10", "program": "The DFT code for the forces and phonopy 4.13 for the interpolation, with our own scripts for the force constants and sums", "known_error": "In our tests of r²SCAN on insulators without moments, the highest optical frequency at Γ, without any longitudinal shift, was typically 1.3% from the measured one (91 crystals) and the entropy at 298 K 1.2% (62), with nine in ten within about 6 and 4%, but one soft polar mode was 30% too low."}, "notes": ["The force constants are from frozen waves at 2 distinct wavevectors, on a superlattice that is at least 18 Å across.", "The LO–TO splitting is from Born charges and ε∞ found by perturbation theory with r²SCAN.", "The sums over the modes are given whether or not the crystal survives to each temperature, and leave out anharmonicity and thermal expansion.", "An instability between the calculated wavevectors could be missed, as could a weak one to a uniform strain.", "The Debye temperature is that of a Debye spectrum with the same mean frequency, and can lie far from the usual one, which rests on the sound waves.", "The dispersion's lines are in the reciprocal axes of the conventional cell, and run from Γ up to the wave that doubles the primitive cell. A point with * is interpolated, which is least sure for the lowest branches, and can make a real mode imaginary. At ζ = 0 the longitudinal modes have their shift for that direction. Only the lowest and the highest modes are listed, and … stands for the rest.", "The remaining notes are on the crystal's structure and ground state.", "The gap in r²SCAN+rVV10 is typically 20 to 30% too narrow, by our tests."], "values": {"has_imaginary_modes": false, "highest_frequency_cm-1": 349, "optical_frequencies_at_gamma_cm-1": [35, 35, 35, 36, 36, 36, 46, 46, 46, 46, 46, 46, 56, 56, 56, 57, 57, 57, 59, 59, 59, 60, 60, 62, 62, 62, 63, 63, 63, 64, 64, 65, 65, 65, 65, 66, 66, 66, 66, 66, 66, 66, 66, 68, 68, 68, 70, 70, 70, 70, 72, 72, 72, 73, 73, 73, 75, 75, 76, 76, 76, 77, 78, 78, 78, 78, 78, 78, 82, 82, 82, 86, 86, 86, 86, 86, 87, 87, 87, 89, 89, 89, 90, 91, 93, 93, 94, 94, 94, 95, 95, 95, 96, 96, 96, 98, 98, 99, 99, 101, 101, 101, 102, 103, 103, 103, 104, 104, 104, 104, 105, 105, 105, 109, 109, 109, 109, 113, 113, 113, 114, 114, 114, 116, 116, 116, 116, 116, 116, 117, 117, 117, 118, 118, 118, 119, 119, 119, 122, 124, 124, 124, 124, 125, 125, 126, 127, 127, 127, 128, 128, 129, 129, 129, 131, 131, 135, 148, 148, 148, 149, 149, 149, 151, 151, 153, 153, 153, 154, 154, 154, 154, 154, 154, 154, 154, 154, 154, 156, 156, 156, 200, 202, 202, 204, 204, 204, 205, 206, 331, 331, 331, 332, 332, 332, 334, 334, 334, 338, 338, 338, 339, 339, 339, 341, 341, 343, 343, 343, 345, 349, 349, 349], "frequencies_at_zone_boundary_cm-1": {"R": [45, 45, 45, 45, 45, 45, 46, 46, 46, 46, 46, 46, 46, 46, 46, 46, 58, 58, 58, 58, 58, 58, 60, 60, 60, 60, 60, 60, 60, 60, 60, 60, 61, 61, 65, 65, 65, 65, 65, 65, 68, 68, 68, 68, 68, 68, 70, 70, 70, 70, 70, 70, 70, 70, 70, 70, 72, 72, 72, 72, 72, 72, 72, 72, 75, 75, 75, 75, 75, 75, 77, 77, 83, 83, 83, 83, 83, 83, 87, 87, 87, 87, 88, 88, 88, 88, 88, 88, 93, 93, 93, 93, 93, 93, 93, 93, 99, 99, 99, 99, 99, 99, 100, 100, 100, 100, 103, 103, 103, 103, 103, 103, 105, 105, 105, 105, 105, 105, 106, 106, 115, 115, 115, 115, 115, 115, 115, 115, 115, 115, 116, 116, 116, 116, 116, 116, 120, 120, 120, 120, 120, 120, 125, 125, 125, 125, 126, 126, 126, 126, 126, 126, 132, 132, 135, 135, 135, 135, 135, 135, 150, 150, 150, 150, 150, 150, 153, 153, 153, 153, 153, 153, 153, 153, 153, 153, 155, 155, 156, 156, 156, 156, 156, 156, 203, 203, 203, 203, 203, 203, 205, 205, 333, 333, 333, 333, 335, 335, 335, 335, 335, 335, 340, 340, 340, 340, 340, 340, 340, 340, 346, 346, 346, 346, 346, 346]}, "dispersion_cm-1": {"(ζ, 0, 0)": {"ζ = 0": [0, 0, 0, 35, 35, 35, 36, 36, 36, 46, 46, 46, 46, 46, 46, 56, 56, 56, 57, 57, 57, 59, 59, 59, 60, 60, 61, 61, 62, 63, 63, 63, 64, 64, 65, "…", 341, 341, 343, 343, 345, 349, 349, 349, 349], "ζ = 1/4*": [11, 11, 26, 31, 31, 38, 38, 41, 41, 47, 47, 48, 48, 50, 50, 53, 53, 55, 55, 57, 57, 57, 58, "…", 344, 344, 344, 348, 348, 349, 349], "ζ = 1/2*": [21, 21, 23, 23, 40, 40, 47, 47, 48, 48, 49, 49, 50, 50, 52, 52, 53, 53, 53, 53, 56, 56, 57, 57, 57, 57, 60, 60, 61, 61, 63, 63, "…", 341, 341, 342, 342, 345, 345, 347, 347, 349, 349]}, "(ζ, ζ, 0)": {"ζ = 0": [0, 0, 0, 35, 35, 35, 36, 36, 36, 46, 46, 46, 46, 46, 46, 56, 56, 56, 57, 57, 57, 59, 59, 59, 60, 60, 61, 61, 62, 63, 63, 63, 64, 64, 65, "…", 341, 341, 343, 343, 345, 349, 349, 349, 349], "ζ = 1/4*": [16, 22, 33, 33, 34, 37, 38, 41, 45, 46, 47, 49, 50, 50, 52, "…", 344, 345, 348, 348, 348, 348], "ζ = 1/2*": [30, 32, 32, 32, 41, 42, 43, 43, 49, 52, 52, 52, 53, 53, 54, 55, 56, 56, 57, 57, 57, 58, "…", 344, 346, 347, 347, 347, 348]}, "(ζ, ζ, ζ)": {"ζ = 0": [0, 0, 0, 35, 35, 35, 36, 36, 36, 46, 46, 46, 46, 46, 46, 56, 56, 56, 57, 57, 57, 59, 59, 59, 60, 60, 61, 61, 62, 63, 63, 63, 64, 64, 65, "…", 341, 341, 343, 343, 345, 349, 349, 349, 349], "ζ = 1/4*": [25, 25, 37, 37, 37, 38, 40, 42, 42, 47, 48, 48, 50, 50, 53, 53, 55, 55, 56, 56, 58, 58, 58, "…", 342, 345, 345, 347, 348, 348, 348], "ζ = 1/2": [45, 45, 45, 45, 45, 45, 46, 46, 46, 46, 46, 46, 46, 46, 46, 46, 58, 58, 58, 58, 58, 58, 60, 60, 60, 60, 60, 60, 60, 60, 60, 60, 61, 61, 65, 65, 65, 65, 65, 65, 68, 68, 68, 68, 68, 68, 70, 70, 70, 70, 70, 70, 70, 70, 70, 70, 72, 72, 72, 72, 72, 72, 72, 72, 75, 75, 75, 75, 75, 75, 77, 77, "…", 333, 333, 333, 333, 335, 335, 335, 335, 335, 335, 340, 340, 340, 340, 340, 340, 340, 340, 346, 346, 346, 346, 346, 346]}}, "density_of_states": {"bin_width_cm-1": 20, "percent_of_modes": [0, 2, 10, 19, 16, 17, 9, 12, 0, 0, 4, 0, 0, 0, 0, 0, 7, 4]}, "mean_frequency_cm-1": 127, "mean_frequency_by_element_cm-1": {"Ba": 80, "Si": 308, "As": 128}, "debye_temperature_of_the_mean_frequency_K": 243, "widest_gap_cm-1": 125, "branch_groups": [{"branches": 184, "range_cm-1": [0, 158], "kinetic_energy_percent": {"Ba": 52, "As": 46}}, {"branches": 8, "range_cm-1": [200, 206], "kinetic_energy_percent": {"As": 98}}, {"branches": 24, "range_cm-1": [331, 349], "kinetic_energy_percent": {"Si": 86, "As": 13}}], "zero_point_energy_meV_per_atom": 23.6, "vibrational_free_energy_meV_per_atom": {"50 K": 22, "100 K": 16, "200 K": -11, "298 K": -49, "600 K": -211, "1000 K": -484}, "vibrational_entropy_J_per_K_mol_atoms": {"50 K": 7.1, "100 K": 18.0, "200 K": 32.7, "298 K": 42.0, "600 K": 59.1, "1000 K": 71.7}, "isochoric_heat_capacity_J_per_K_mol_atoms": {"50 K": 12.0, "100 K": 19.0, "200 K": 22.8, "298 K": 23.9, "600 K": 24.7, "1000 K": 24.8}, "isochoric_specific_heat_at_298_K_J_per_g_K": 0.245, "mean_on_site_force_constant_N_per_m": {"Ba": 59, "Si": 167, "As": 85}, "rms_displacement_along_one_axis_at_298_K_Å": {"Ba": 0.111, "Si": 0.094, "As": 0.108}, "rms_displacement_along_one_axis_at_0_K_Å": {"Ba": 0.042, "Si": 0.05, "As": 0.046}}, "structure": {"cell": {"a": 13.325}, "sites": [["Ba", "8e", 0.145, 0.145, 0.145], ["Ba", "24i", 0.0949, 0.3551, 0.8678], ["Si", "2a", 0, 0, 0], ["Si", "6c", 0.25, 0.5, 0], ["As", "8e", 0.3961, 0.3961, 0.3961], ["As", "24i", 0.1029, 0.3483, 0.6115]], "relaxed_in": "r²SCAN+rVV10", "starting_structure": "a measured one from the Crystallography Open Database"}, "ground_state": {"method": "r²SCAN+rVV10", "program": "dft", "energy_above_hull_meV_per_atom": 0, "magnetic_order": "none"}, "notes_on_the_results": {"notes": ["The optical frequencies at Γ are without the shift of the longitudinal modes, which takes none above the highest.", "The zone's boundary is listed only where a wave doubles the cell. The softest mode there has 71% of its kinetic energy on Ba and 26% on As."]}, "run_times": {"this_property": ["r²SCAN+rVV10 single point, 30 runs: from 52 s (72 atoms, 16 k-points) to 6.8 min (144 atoms, 2×2×2 k-mesh) on 16 vCPUs, summing to 60 min.", "r²SCAN DFPT permittivity and Born charges with their ground state (72 atoms, 3×3×3 k-mesh, further k-points of its own for the field's response): 2.9 min on 16 vCPUs (AMD EPYC).", "phonopy, phonon spectrum and thermal properties from given force constants (72 atoms): 6 s on 4 vCPUs (AMD EPYC).", "phonopy, phonon density of states from given force constants (72 atoms): 2 s on 4 vCPUs (AMD EPYC).", "phonopy, phonon dispersion from given force constants (72 atoms): 3 s on 4 vCPUs (AMD EPYC).", "Together these used 17 vCPU-hours."]}}